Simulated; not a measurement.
{"formula": "Cu2NiSiS4", "space_group": "Fmm2", "property": "relaxed structure and formation energy", "method": {"name": "r²SCAN", "program": "our DFT code", "known_error": "On magnetic metals in our tests, it missed measured formation enthalpies by 0.08 eV per atom and volumes by 2% on average. Its competing phases and elements may have used one too. Put on one zero, their energies agreed within 0.13 meV per atom in nine of ten, but about one magnetic run in fifty ended in another state."}, "notes": ["A learned potential took the relaxation's first steps, and DFT finished it. No distortion of lower symmetry was looked for, except any that an order of spins or orbitals brings, so the crystal may be unstable against one.", "The hull is built from a list of measured and predicted phases of these elements, in the same method. Most of those were relaxed by a learned potential and then loosely by DFT, which in a few left the potential's cell as it was.", "In our tests the cohesive energies of 22 transition metals missed by 0.4 eV per atom on average, and a compound carries its elements' errors in proportion.", "A label such as S1 counts that element's sites, in the structure's order.", "r²SCAN can give a metal moments that are too large, or that the real one lacks, and can choose the wrong order."], "caution": "Some of these results are doubtful; see the notes after them.", "values": {"formation_energy_eV_per_atom": -0.538, "energy_above_hull_meV_per_atom": 11, "cohesive_energy_eV_per_atom": 4.15, "band_gap_eV": 0.0, "states_at_fermi_level_per_eV_per_atom": 0.19, "unenhanced_sommerfeld_coefficient_mJ_per_K2_per_mol_of_atoms": 0.46, "density_g_per_cm3": 4.08, "volume_Å3_per_atom": 17.39, "magnetic_order": "antiferromagnetic", "kind_of_order_is_decided_in_this_method": true, "net_moment_μB_per_formula_unit": 0.0, "dimensions_of_bonding": 3, "is_polar": true, "nearest_neighbours_Å": {"Si–S": 2.15, "Ni–S": 2.26, "Cu–S": 2.27}, "neighbours": {"Cu": "4 S (2 at 2.27 and 2 at 2.28 Å) [CuS₄ tetrahedron, angles 106 to 112°]", "Ni": "4 S (2 at 2.26 and 2 at 2.32 Å) [NiS₄ tetrahedron, angles 106 to 124°]", "Si": "4 S at 2.15 Å [SiS₄ tetrahedron]", "S1": "1 Si at 2.15 Å, 1 Ni at 2.26 Å and 2 Cu at 2.27 Å", "S2": "1 Si at 2.15 Å, 2 Cu at 2.28 Å and 1 Ni at 2.32 Å"}, "shortest_distances_of_other_pairs_Å": {"Cu–Ni": 3.57, "Cu–Cu": 3.62, "Ni–Si": 3.62, "Cu–Si": 3.63}, "lowest_mixture_of_other_formulas": [{"formula": "Cu3SiS4", "space_group": "I-42m", "share_of_atoms": 0.667, "formation_energy_eV_per_atom": -0.536, "structure_is_from": "Alexandria"}, {"formula": "Ni2SiS4", "space_group": "Pnma", "share_of_atoms": 0.219, "formation_energy_eV_per_atom": -0.613, "structure_is_by_analogy": true}, {"formula": "NiS", "space_group": "P6_3/mmc", "share_of_atoms": 0.083, "formation_energy_eV_per_atom": -0.486}, {"formula": "Ni2Si", "space_group": "Pnma", "share_of_atoms": 0.031, "formation_energy_eV_per_atom": -0.529, "structure_is_from": "the Materials Project"}], "energy_above_that_mixture_meV_per_atom": 11}, "structure": {"cell": {"a": 7.238, "b": 7.486, "c": 10.273}, "sites": [["Cu", "8b", 0.25, 0.25, 0], ["Ni", "4a", 0, 0, 0.2373], ["Si", "4a", 0, 0, 0.7539], ["S", "8c", 0, 0.2339, 0.6333], ["S", "8d", 0.2446, 0, 0.8735]], "relaxed_in": "r²SCAN", "before_relaxation": {"source": "a calculated one from the Open Quantum Materials Database", "space_group": "I-42m", "cell": {"a": 5.19, "c": 10.316}, "sites": [["Cu", "4d", 0, 0.5, 0.25], ["Ni", "2a", 0, 0, 0], ["Si", "2b", 0, 0, 0.5], ["S", "8i", 0.2434, 0.2434, 0.3815]]}}, "repeats": [{"of": "relaxation and ground state", "report": ["VASP relaxed Cu₂NiSiS₄ again in r²SCAN, from our DFT code's structure but with its own starting spins, with VASP's own PAW files and energies of the elements. Our DFT code's values are in brackets.", "It has space group Fmm2, with a = 7.235 Å (7.238 Å), b = 7.494 Å (7.486 Å), c = 10.259 Å (10.273 Å), and no atom shifted by more than 0.014 Å within the cell.", "Formation energy: −0.547 eV per atom (−0.538).", "Volume: 17.38 Å³ per atom (17.39).", "Gap: 0.00 eV (0.00).", "Net moment: 0.00 μB per formula unit (0.00).", "Largest site moment: 1.28 μB (1.28).", "Magnetism: antiferromagnetic, with no net moment. Spins are opposed in half of the Ni–Ni pairs at 5.21 Å and in half at 6.28 Å. The spins form (100) layers 3.6 Å apart, two up and two down. The moments within atomic spheres, whose radii are about 0.4 of each atom's shortest bond and so grow with it, are Cu ±0.10 and 0.00; Ni ±1.28; S1 ±0.04; S2 ±0.05 μB.", "This is the lowest state found from nine collinear starts. On the structure relaxed from parallel spins, rougher runs with fewer k-points give the states these energies in meV per Ni, by the share of Ni–Ni pairs that are opposed: this order (half at 5.21 Å, half at 6.28 Å, none at 6.35 Å and all at 7.24 Å), −25; half at 5.21 Å, half at 6.28 Å, half at 6.35 Å and all at 7.24 Å, −24; half at 5.21 Å, half at 6.28 Å, all at 6.35 Å and all at 7.24 Å, −21; all at 5.21 Å, all at 6.28 Å, none at 6.35 Å and none at 7.24 Å, −5.9; parallel, 0. With the full k-points, and relaxed only where that promised a gain, this state lies 25 meV per Ni below parallel spins. Relaxing this order promised next to no gain, so its structure is the one to which the parallel start relaxed. The list leaves out further states, from −3.3 up."], "run_times": {"this_calculation": ["The learned potential PET-OMat, finite-difference Hessian to precondition DFT's relaxation, 2 runs: 10 s (16 atoms) and 13 s (32 atoms) on 4 vCPUs."]}}], "notes_on_the_results": {"notes": ["The states at the Fermi level are averaged over about 0.1 eV. Its bands overlap so little that this average may be what gives it most of them, so they and the Sommerfeld coefficient are only rough.", "The crystal's relaxation began in space group I-42m with 8 atoms in the primitive cell, and didn't keep that symmetry.", "Through its 4 S, Cu shares corners with 4 Cu (Cu–S–Cu 106 to 110°), 4 Ni and 4 Si. Through its 4 S, Ni shares corners with 8 Cu and 4 Si. Through its 4 S, Si shares corners with 8 Cu and 4 Ni.", "The formation energy is relative to fcc Cu, ferromagnetic fcc Ni, diamond Si and orthorhombic S₈.", "Another structure of this formula, one from the Materials Project in space group Cmmm, lies 319 meV per atom above the crystal.", "It has no gap, as the valence and conduction bands overlap, by at least 0.16 eV.", "Its bands, in r²SCAN, touch or overlap only slightly, and that functional can close a real gap."]}, "run_times": {"relaxation_and_ground_state": ["The learned potential PET-OMat, first guess at the structure, which DFT may not use (8 atoms): 11 s on 4 vCPUs (AMD EPYC).", "Our DFT code, r²SCAN single point, 10 runs (8 atoms): from 8 s (75 k-points, spin-polarised) to 37 s (800 k-points, spin-polarised) on 4 vCPUs (AMD EPYC), summing to 2.5 min.", "Our DFT code, r²SCAN single point, 7 runs (spin-polarised): from 14 s (16 atoms, 196 k-points, light settings) to 45 s (16 atoms, 360 k-points) on 16 vCPUs (AMD EPYC), summing to 3.4 min.", "Our DFT code, r²SCAN relaxation, 4 runs (spin-polarised): from 14 s (8 atoms, 245 k-points, 5 steps) to 67 s (16 atoms, 144 k-points, 7 steps) on 16 vCPUs (AMD EPYC), summing to 2.4 min.", "Our DFT code, r²SCAN single point with band energies, 2 runs (16 atoms, 360 k-points, spin-polarised): 45 s (bands at 15 k-points) and 1.7 min (bands at 172 k-points) on 16 vCPUs (AMD EPYC).", "Together these used 2.4 vCPU-hours."]}}